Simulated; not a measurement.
{"formula": "YPt5", "space_group": "Cmmm", "property": "Bader charges", "method": {"name": "r²SCAN, with Bader's analysis of the density", "program": "our DFT code", "known_error": "In our tests on over 100 crystals, our DFT code's and VASP's mean charges of an element differed by 0.01 e in the median, and by about 0.3 e at most, in perchlorates, where our DFT code's match a calculation with all the electrons."}, "notes": ["Sites are numbered by element in the order of the structure's list, and are given only where an element's atoms differ by 0.05 e or more.", "A Bader charge is not an oxidation state: in a salt it's usually smaller, and in an alloy it also counts how the atoms share the space.", "Our own script averages the atoms' charges, and gives any maximum of the density on a bond between two like atoms of a non-metal or metalloid to those atoms.", "Electrons between the atoms, as in an electride, count as an atom's unless the density has a maximum there.", "The values leave out spin–orbit coupling."], "values": {"mean_charges_e": {"Y": 1.8, "Pt": -0.36}, "charges_of_unlike_sites_e": {"Pt1": -0.55, "Pt2": -0.32, "Pt3": -0.31}, "mean_basin_volumes_Å3": {"Y": 11.9, "Pt": 17.6}}, "structure": {"cell": {"a": 4.033, "b": 12.311, "c": 4.016}, "sites": [["Y", "2a", 0, 0, 0], ["Pt", "2c", 0.5, 0, 0.5], ["Pt", "4i", 0, 0.3345, 0], ["Pt", "4j", 0, 0.173, 0.5]], "relaxed_in": "r²SCAN", "starting_structure": "a calculated one from the Alexandria database"}, "ground_state": {"method": "r²SCAN", "program": "our DFT code", "energy_above_hull_meV_per_atom": 65, "magnetic_order": "none"}, "notes_on_the_results": {"notes": ["The remaining notes are on the crystal's structure and ground state.", "The crystal lies 65 meV per atom above another structure of this formula, one built by analogy with a form of CePt₅, in space group P6/mmm."]}, "run_times": {"this_property": ["Our DFT code, r²SCAN single point with Bader charges (6 atoms, 864 k-points): 27 s on 4 vCPUs (Intel Xeon)."]}}